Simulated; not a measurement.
{"formula": "PON", "space_group": "I2_12_12_1", "property": "dielectric response", "method": {"name": "r²SCAN perturbation theory, at 0 K", "program": "dft", "known_error": "In our tests against measurements, in r²SCAN, electronic permittivities of main-group and closed-shell compounds were typically 4% too high (65 crystals), and static ones under 20 were 4% off (85, mostly measured at room temperature)."}, "notes": ["The indices and the reflectance, at normal incidence, hold well below the gap and above the vibrations, and the polarisability is by Clausius and Mossotti's relation. A single permittivity is a mean over directions, and the single index and the reflectance follow from the mean electronic permittivity. The principal indices are listed lowest first, and the birefringence is their spread.", "Tensors have x along a and y in the plane of a and b, and a Born tensor is that of the atom at its site's listed position, with a row for each direction of the field.", "The listed frequencies are harmonic, at Γ and transverse, with each degenerate set given once. Stability away from Γ wasn't calculated.", "The static permittivity is for a cell that keeps its shape, so it leaves out any part from a piezoelectric strain.", "The remaining notes are on the crystal's structure and ground state.", "The gap in r²SCAN is typically 20 to 30% too narrow, by our tests."], "structure": {"cell": {"a": 4.449, "b": 4.777, "c": 7.024}, "sites": [["P", "4c", 0, 0.25, 0.1391], ["O", "4b", 0.25, 0.3749, 0], ["N", "4a", 0.144, 0, 0.25]], "relaxed_in": "r²SCAN", "starting_structure": "a calculated one from the Materials Project"}, "values": {"static_permittivity": 5.97, "electronic_permittivity": 3.04, "ionic_permittivity": 2.93, "refractive_index": 1.74, "principal_refractive_indices": [1.678, 1.733, 1.816], "birefringence": 0.138, "reflectance_below_the_gap": 0.073, "electronic_polarisability_Å3_per_formula_unit": 3.61, "static_permittivity_tensor": [[5.39, 0, 0], [0, 6.09, 0], [0, 0, 6.42]], "electronic_permittivity_tensor": [[2.82, 0, 0], [0, 3.3, 0], [0, 0, 3.0]], "born_charges_e": [{"site": "P", "mean": 4.14, "tensor": [[3.64, 0.55, 0], [-1.29, 4.55, 0], [0, 0, 4.24]]}, {"site": "O", "mean": -1.96, "tensor": [[-2.37, 0, 1.34], [0, -1.27, 0], [1.29, 0, -2.23]]}, {"site": "N", "mean": -2.19, "tensor": [[-1.27, 0, 0], [0, -3.28, 1.12], [0, 1.08, -2.01]]}], "infrared_active_frequencies_cm-1": [229, 231, 441, 485, 513, 532, 752, 919, 933, 973, 1258, 1283], "permittivity_that_each_adds": [0.08, 0.04, 0.0, 0.74, 0.42, 0.39, 0.1, 0.4, 0.0, 0.33, 0.36, 0.07], "other_optical_frequencies_cm-1": [465, 549, 813], "highest_polar_longitudinal_frequency_cm-1": 1466}, "ground_state": {"method": "r²SCAN", "program": "dft", "energy_above_hull_meV_per_atom": 0, "magnetic_order": "none"}, "notes_on_the_results": {"notes": ["Of the 2.93 that the ions add to the mean permittivity, 0.74 comes from the vibration at 485 cm⁻¹ (kinetic energy 41% N, 32% P and 27% O), 0.42 from that at 513 cm⁻¹ (56% P and 38% N) and 0.40 from that at 919 cm⁻¹ (71% O and 29% P). The polar vibrations' mean frequency, weighted by what each adds and taken over inverse squares, is 589 cm⁻¹. That leaves out those under 231 cm⁻¹, which together add only 0.08.", "The lowest optical vibration's kinetic energy is 82% N and 17% O, and the highest one's 91% N."]}, "run_times": {"this_property": ["r²SCAN DFPT Γ-point phonons, permittivity and Born charges with their ground state (6 atoms, 5×5×5 k-mesh, further k-points of its own for the field's response): 19 s on 4 vCPUs (AMD EPYC)."]}}